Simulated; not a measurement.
{"formula": "TiWP", "space_group": "P-62m", "property": "Bader charges", "method": {"name": "r²SCAN, with Bader's analysis of the density", "program": "our DFT code", "known_error": "In our tests on over 100 crystals, our DFT code's and VASP's mean charges of an element differed by 0.01 e in the median, and by about 0.3 e at most, in perchlorates, where our DFT code's match a calculation with all the electrons."}, "notes": ["Sites are numbered by element in the order of the structure's list, and are given only where an element's atoms differ by 0.05 e or more.", "A Bader charge is not an oxidation state: in a salt it's usually smaller, and in an alloy it also counts how the atoms share the space.", "Our own script averages the atoms' charges, and gives any maximum of the density on a bond between two like atoms of a non-metal or metalloid to those atoms.", "Electrons between the atoms, as in an electride, count as an atom's unless the density has a maximum there.", "The values leave out spin–orbit coupling."], "structure": {"cell": {"a": 6.728, "c": 3.279}, "sites": [["Ti", "3f", 0.4027, 0, 0], ["W", "3g", 0.7411, 0, 0.5], ["P", "1a", 0, 0, 0], ["P", "2d", "1/3", "2/3", 0.5]], "relaxed_in": "r²SCAN", "starting_structure": "a calculated one from the Alexandria database"}, "values": {"mean_charges_e": {"Ti": 1.39, "W": 0.05, "P": -1.44}, "charges_of_unlike_sites_e": {"P1": -1.38, "P2": -1.47}, "mean_basin_volumes_Å3": {"Ti": 9.5, "W": 16.7, "P": 16.6}}, "ground_state": {"method": "r²SCAN", "program": "our DFT code", "energy_above_hull_meV_per_atom": 55, "magnetic_order": "none"}, "run_times": {"this_property": ["Our DFT code, r²SCAN single point with Bader charges (9 atoms, 960 k-points): 51 s on 4 vCPUs (AMD EPYC)."]}}